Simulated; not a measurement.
{"formula": "C12H44Cl2MnN8O10", "space_group": "P-1", "property": "magnetocrystalline anisotropy and orbital moments", "method": {"name": "r²SCAN with spin–orbit coupling, in the projected form, by second variation", "program": "dft", "known_error": "On insulators with first-row d³ or high-spin d⁵ ions in our tests, it missed the measured anisotropy by up to 0.35 meV per magnetic atom. On eight of those in the DFT code, second variation missed by up to 0.13 meV, which was half of that crystal's measured value, and gave the wrong sign for one with a tiny anisotropy. r²SCAN has no unique form for spins that can tilt. On 60 random magnets with small cells, in the DFT code but with older PAW data and coarser k-meshes, the spin–orbit part in its multicollinear form, which we trust less, differed from the projected form's by a median of 21%, and had the other sign for 6. In the projected form, second variation came within 10% of self-consistent runs for 56 of the 58 of those that had both."}, "notes": ["These values belong to the calculated collinear order, which may well not be the real one, and another order would have others.", "The anisotropy is for 0 K, and includes the dipolar energy.", "The remaining notes are on the crystal's structure and ground state.", "In our tests on oxides of divalent Mn or Ni, the gap in r²SCAN with a U was mostly too narrow, by up to 1.8 eV.", "r²SCAN+U+rVV10 can choose the wrong magnetic order, or give one to a crystal that really has none."], "caution": "Some of these results are doubtful; see the notes after them.", "structure": {"cell": {"a": 8.907, "b": 9.498, "c": 9.449, "alpha": 119.66, "beta": 101.66, "gamma": 95.06}, "sites": [["N", "2i", 0.1441, 0.8314, 0.5395], ["N", "2i", 0.1466, 0.7287, 0.2477], ["N", "2i", 0.1543, 0.5435, 0.3561], ["N", "2i", 0.3822, 0.7653, 0.457], ["H", "2i", 0.0424, 0.1953, 0.6538], ["H", "2i", -0.0348, 0.6242, 0.4515], ["H", "2i", -0.032, 0.5232, 0.1669], ["H", "2i", 0.132, 0.3275, 0.2824], ["H", "2i", 0.1158, 0.9764, 0.7355], ["H", "2i", 0.1274, 0.7878, 0.0918], ["H", "2i", 0.1241, 0.9679, 0.4195], ["H", "2i", 0.1371, 0.6504, 0.6056], ["H", "2i", 0.143, 0.4734, 0.1055], ["H", "2i", 0.2024, 0.2068, 0.3357], ["H", "2i", 0.2096, 0.7694, 0.9533], ["H", "2i", 0.1993, 0.1592, 0.8929], ["H", "2i", 0.306, 0.3228, 0.6084], ["H", "2i", 0.3304, 0.4069, 0.9086], ["H", "2i", 0.361, 0.8679, 0.7045], ["H", "2i", 0.3541, 1.0042, 0.6251], ["H", "2i", 0.3568, 0.9031, 0.3387], ["H", "2i", 0.3702, 0.5856, 0.5248], ["H", "2i", 0.3732, 0.5093, 0.3103], ["H", "2i", 0.3659, 0.6922, 0.204], ["H", "2i", 0.4126, 0.2116, 0.5133], ["H", "2i", 0.4345, 0.358, 0.0245], ["Mn", "1a", 0, 0, 0], ["C", "2i", 0.0859, 0.8409, 0.3877], ["C", "2i", 0.0934, 0.6589, 0.494], ["C", "2i", 0.0963, 0.5577, 0.2069], ["C", "2i", 0.3173, 0.8766, 0.593], ["C", "2i", 0.3272, 0.5934, 0.4126], ["C", "2i", 0.3196, 0.7756, 0.3066], ["O", "2i", 0.121, 0.059, 0.8545], ["O", "2i", 0.1425, 0.2114, 0.2387], ["O", "2i", 0.1483, 0.837, 0.0247], ["O", "2i", 0.3011, 0.2119, 0.5138], ["O", "2i", 0.3267, 0.3394, 0.9595], ["Cl", "2i", 0.3311, 0.5751, 0.8124]], "relaxed_in": "r²SCAN+U+rVV10 (U = 1.7 eV on Mn)", "starting_structure": "a measured one from the Crystallography Open Database"}, "values": {"anisotropy_constant_MJ_per_m3": 0.0004, "anisotropy_energy_meV_per_magnetic_atom": 0.0017, "easy_axis": "[0.05 0.21 1]", "hard_axis": "[1 −0.03 0.18]", "direction_is_clear_of_the_known_error": false, "spin_magnetisation_T": 0.09}, "ground_state": {"method": "r²SCAN+U+rVV10", "program": "dft", "energy_above_hull_meV_per_atom": 130, "magnetic_order": "ferromagnetic", "kind_of_order_is_decided_in_this_method": false}, "notes_on_the_results": {"notes": ["Spin–orbit coupling is added to the collinear state by second variation. In r²SCAN the spin moments within atomic spheres are Mn 4.27 μB. This calculation leaves out the U, so its moments and gap differ from the ground state's. Without spin–orbit coupling, and on a rough k-mesh, the gap is about 3.3 eV.", "The easiest direction comes out as [0.05 0.21 1]. Spins along [0.23 1 0.37] cost 0.0017 meV per magnetic atom more, and along [1 −0.03 0.18], the hardest, 0.0172. The barrier between the first two is K = 0.0004 MJ/m³. K is less than semilocal functionals usually miss by in an insulator, so which direction is easier isn't settled.", "In meV per magnetic atom, the energy along [0.23 1 0.37] less that along [0.05 0.21 1] is made of +0.0005 from spin–orbit coupling in second variation and +0.0012 from the dipolar fields between the atoms (without a sample's shape). Half the change in each element's spin–orbit energy is N +0.0000, H +0.0000, Mn +0.0012, C +0.0000, O −0.0005, Cl −0.0001. That splits what two elements cause together equally between them, and would add up to the first part if second order were exact.", "Orbital moments projected on orthogonalised (Löwdin) atomic orbitals are all under 0.002 μB.", "The anisotropy field 2|K|/M would be 0.0119 T and the hardness 0.26, but no field, magnetic hardness or energy product is given as a value, since K's sign isn't settled.", "The dipolar part is summed over the spin density of the run without spin–orbit coupling. It leaves out each atom's field on itself, taking an atom to be all the points that lie nearest to it. With touching spheres as the atoms, it would be −0.0004 meV per magnetic atom, in place of +0.0012.", "In its projected form, r²SCAN sees the spin density only along the direction that is being tested, so a tilt of the spins away from that direction has no exchange field.", "The finest k-mesh has 144 points, with a smearing of 0.05 eV. The directions are compared by their free energies at that smearing. The PAW data and the cutoff, of 594 eV, are the defaults of the DFT code.", "The remaining notes are on the crystal's structure and ground state.", "Its volume ends 7% smaller than in the measured structure from which it began. The calculation leaves out thermal and zero-point expansion.", "The magnetic order is undecided, since the lowest states are too close to rank with confidence. The spins lie 8.9 Å or more apart and hardly couple, so they would be paramagnetic at all but the lowest temperatures."]}, "run_times": {"this_property": ["r²SCAN single point (77 atoms, 18 k-points, spin-polarised): 90 s on 8 vCPUs (Intel Xeon).", "NumPy and SciPy, dipolar sum over the spin density: 3.1 min on 8 vCPUs (Intel Xeon).", "r²SCAN single point with force-theorem magnetic anisotropy, continued from the converged state, 2 runs (77 atoms, 18 k-points, spin-polarised): 71 s and 8.5 min (144-point k-mesh for the non-self-consistent bands) on 8 vCPUs (Intel Xeon).", "Together these used 1.9 vCPU-hours."]}}